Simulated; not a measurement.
{"formula": "AuSe", "space_group": "C2/m", "property": "optical response and colour of a metal", "method": {"name": "r²SCAN", "program": "dft", "known_error": "In our tests on 21 metals, its reflectance near 633 nm missed the measured one by 4 percentage points in the median, but by 19 to 28 in copper, TiN and AuAl₂, and in an earlier test by 38 in VN."}, "notes": ["The spectrum is that of independent particles, without local fields or spin–orbit coupling. The free electrons' damping isn't calculated, but taken as 0.1 eV. The transitions between bands are smeared by 0.1 eV, and their lifetimes, which would smooth peaks and dips, are left out.", "A reflectance is a flat surface's at normal incidence, and the colour is that of its mirror reflection in daylight. They and ε are means over polarisations. The film is free-standing and has that mean ε, and the sunlight is AM1.5G. The sphere is far smaller than the wavelength, and a value for a range is a mean over photon energy.", "r²SCAN puts the filled d bands of Au too high, so any transitions from them begin too low, in a true metal by some tenths of an eV.", "The lowest plasmon is taken as the first energy at which ε₁ rises through zero with an ε₂ under 2, or under 5 if that zero is sharp. The strongest peak of energy loss can lie far higher. Over 8 eV ε₁ often grazes zero, so the plasmon can be many eV wide, and another zero could have counted. Its energy hasn't been tested against measurement.", "The remaining notes are on the crystal's structure and ground state.", "A crystal with this formula and space group has been made, but this one began from another, predicted structure, and needn't have the same arrangement of atoms."], "values": {"unscreened_plasma_energy_of_free_electrons_eV": 1.69, "least_unscreened_plasma_energy_over_polarisations_eV": 0.74, "polarisation_of_plasmon_and_onset": "in the direction in which the crystal conducts best", "lowest_plasmon_eV": 11.1, "interband_onset_eV": null, "reflectance_percent": {"450 nm": 34, "550 nm": 36, "633 nm": 36, "650 nm": 36}, "permittivity_at_633_nm": {"ε1": 12, "ε2": 6.8}, "interband_ε2": {"0.5 eV": 6.5, "0.75 eV": 5.9, "1 eV": 4.8, "1.25 eV": 4.0, "1.5 eV": 4.0, "2 eV": 7.0, "3 eV": 9.2, "5 eV": 12}, "colour_CIELAB": {"L*": 66, "a*": 0, "b*": 2, "C*": 2}, "sunlight_absorbed_by_an_opaque_piece_percent": 65, "daylight_through_a_10_nm_film_percent": 42, "width_of_hyperbolic_range_eV": 0.01, "absorption_of_a_small_sphere_in_water_um2_per_um3": {"400 to 700 nm": 8.0, "700 to 1350 nm": 2.6}, "mean_interband_ε2_from_800_to_2500_nm": 5.0}, "structure": {"cell": {"a": 5.835, "b": 7.15, "c": 4.809, "beta": 108.69}, "sites": [["Au", "4e", 0.25, 0.25, 0], ["Se", "4i", 0.2163, 0, 0.6389]], "relaxed_in": "r²SCAN", "starting_structure": "a calculated one from the Alexandria database"}, "ground_state": {"method": "r²SCAN", "program": "dft", "energy_above_hull_meV_per_atom": 39, "magnetic_order": "none"}, "notes_on_the_results": {"notes": ["The free electrons' plasma energy is 1.69 eV (2.7 perpendicular to the bc plane, 0.8 along c and 0.7 along b). The plasmon is given for light polarised in the direction in which the crystal conducts best. That polarisation's ε₁ first rises through zero at 0.61 eV, but with an ε₂ of 21 that is too damped to count as a plasmon. The lowest zero that is sharp, or has little loss, is the plasmon at 11.10 eV.", "Up to 8 eV, the mean ε₂ of the transitions between bands has local peaks of 6.6 at 0.6 eV and 14 at 4.3 eV. For light polarised in the direction in which the crystal conducts best, the ε₂ of the transitions between bands is already over 1 at 0.3 eV, the lowest energy that is looked at, so no onset is given. A clear window, in which it stays under 1 just above the plasmon, is looked for only where the plasmon lies under 5 eV.", "The absorption of a small sphere of it in water has no strong, clear peak between 0.5 and 5 eV, but rises to 47 μm² per μm³ by 5 eV. The sphere's plasmon needs ε₁ near −3.5 and a small ε₂.", "From 6.24 eV to 8 eV, the highest that is looked at, ε₁ is negative for one polarisation and positive for another, and that is the widest of several such stretches. But to count as hyperbolic it has to be larger in size than ε₂ in both, and no such range is 0.05 eV wide. Within that stretch it comes nearest at 7.84 eV, where ε is −1.8 + 3.6i at 33° from c and 1.2 + 3.7i at 14° from a.", "The remaining notes are on the crystal's structure and ground state.", "The crystal lies 39 meV per atom above another structure of this formula, a measured one (COD 1510294) in space group C2/m too but with its atoms arranged differently."]}, "run_times": {"this_property": ["r²SCAN single point with independent-particle optics (4 atoms, 640 k-points, 64 bands, k·p interpolation between the k-points): 90 s on 4 vCPUs (Intel Xeon)."]}}